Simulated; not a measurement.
{"formula": "Y6Sb3AsS2", "space_group": "C2/m", "property": "Mössbauer parameters", "of": {"nucleus": "121Sb"}, "method": {"name": "r²SCAN+rVV10", "program": "dft", "known_error": "In our tests its isomer shifts missed 16 measured ones by 0.5 mm/s on average, and its quadrupole couplings missed 83 measured ones of various elements, three of them Sb's, by 10% in the median."}, "notes": ["The parameters are for atoms at rest. Velocities are for the γ ray of 37.13 keV. The coupling is eQVzz, for the ground level's tabulated quadrupole moment Q of −543 mb (Stone, IAEA, INDC(NDS)-0833, 2021). A site's number counts its element's sites in the structure's order.", "The isomer shift is against InSb, from the density at the nucleus by a straight line that is fitted to the measured shifts of 16 sites. In our tests that line put InSb itself at +0.47 mm/s, and not at zero. How well it ranks similar crystals hasn't been tested.", "Spin–orbit coupling is left out, which can move the gradients at and beside Sb. In our tests it moved some heavy elements' by next to nothing, and Bi's in Bi₂Se₃ by over half."], "caution": "Some of these results are doubtful; see the notes after them.", "structure": {"cell": {"a": 7.219, "b": 12.503, "c": 7.247, "beta": 109.39}, "sites": [["Y", "4i", 0.2436, 0, 0.731], ["Y", "8j", 0.244, 0.3333, 0.7321], ["Sb", "2a", 0, 0, 0], ["Sb", "4g", 0, 0.3337, 0], ["As", "2d", 0, 0.5, 0.5], ["S", "4h", 0, 0.1664, 0.5]], "relaxed_in": "r²SCAN+rVV10", "starting_structure": "a calculated one from the Alexandria database"}, "values": {"sites": {"Sb1": {"isomer_shift_mm_per_s": 1.61, "quadrupole_coupling_mm_per_s": -1.19, "Vzz_1e21_V_per_m2": 2.71, "asymmetry": 0.17, "Vzz_axis": "along c"}, "Sb2": {"isomer_shift_mm_per_s": 1.6, "quadrupole_coupling_mm_per_s": -1.03, "Vzz_1e21_V_per_m2": 2.35, "asymmetry": 0.11, "Vzz_axis": "at 48° to its shortest bond (to Y)"}}, "mean_isomer_shift_mm_per_s": 1.6}, "ground_state": {"method": "r²SCAN+rVV10", "program": "dft", "energy_above_hull_meV_per_atom": 38, "magnetic_order": "none"}, "notes_on_the_results": {"notes": ["At Sb1, a coarser mesh of k-points changes the quadrupole coupling by 0.12 mm/s.", "At Sb2, a coarser mesh of k-points changes the quadrupole coupling by 0.08 mm/s.", "By Löwdin's projections, Sb1's valence shell holds 1.49 s and 3.98 p electrons, of which the p orbital along the axis of Vzz holds 1.33 electrons, and the two across it 1.33 each on average; Sb2's valence shell holds 1.49 s and 3.98 p electrons, of which the p orbital along the axis of Vzz holds 1.33 electrons, and the two across it 1.32 each on average. These counts move charge from anions to cations, so they compare only between sites with like neighbours, and to about 0.03 electron. In our tests an imbalance of under 0.2 electron followed the gradient poorly. In a few test crystals an s electron was worth about −19 mm/s of shift, and a p electron +1."]}, "run_times": {"this_property": ["r²SCAN+rVV10 single point with electric field gradients, 2 runs (12 atoms): 15 s (288 k-points) and 28 s (600 k-points) on 16 vCPUs (AMD EPYC).", "r²SCAN+rVV10 single point (12 atoms, 288 k-points): 24 s on 16 vCPUs (AMD EPYC).", "Together these used 18 vCPU-minutes."]}}